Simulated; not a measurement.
{"series": "on α-cristobalite SiO₂(101) with 4.9 single silanols per nm²: first AlMe₂Cl monomer binds at O–H and loses Me as CH₄; and in this step H₂O replaces the grafted group's Me with OH, releasing CH₄, with or without a helper, whose own adsorption counts in energies from the gas", "what_changes": "the helping molecule", "about": "These values are gathered from the members' own records, and the series may have further members that aren't given here. A pair of members is compared in the methods that have both. The methods disagree on it if two put it in opposite orders, each by more than any stated margin, and it's otherwise too close to tell if one is within that margin. Signs are counted likewise. A percentage is null where the mean size is within the margin. Agreement between methods doesn't show that they're right.", "quantities": [{"quantity": "the barrier from the lowest earlier minimum on the surface to the saddle, in eV", "methods_and_checks": ["Plane-wave PAW DFT on slabs in the DFT code, with no zero-point terms. A learned potential proposed the structures, r²SCAN+rVV10 converged them, and any other method is a single point on those. This sort of step missed our check against measurements. Against 4 measured apparent activation energies, of silanes with silica's OH and of water with Al–CH₃, with zero-point terms added, r²SCAN+rVV10 was off by 0.27 eV on average (31% of their mean size), and too low in 2. On the same structures the error was 0.26 eV (30%) in HSE06-D3(BJ), 0.28 eV (33%) in rev-vdW-DF2, 0.48 eV (56%) in RPBE. Of 5 differences over 0.3 eV between those cases, r²SCAN+rVV10 had the right sign in 3, and was off by 0.45 eV (55%) on average. One reference was measured in supercritical CO₂, and one is our slope through two measured rates. No barrier of a metal precursor, or on a nitride, was checked. As a rough test of energies, one molecule's ligand exchanges in r²SCAN+rVV10 released this share of a whole cycle's measured heat, which includes the film's condensation: 72% for Al₂O₃. RPBE has no dispersion term, so can put a state that dispersion binds, as it does a large adsorbed molecule, far too high. The methods' agreement is therefore also counted without it. A value “on a cluster” is a hybrid's on the slab, corrected to the named method on a cluster that is cut from it, and so isn't independent of that hybrid's."], "members": [{"member": "none", "r²SCAN+rVV10": 1.12, "CCSD(T) on a cluster": 1.36, "HSE06-D3(BJ)": 1.21, "rev-vdW-DF2": 1.09, "RPBE": 1.21, "ωB97M-V": 1.35}, {"member": "one H₂O from the gas, which passes the proton on", "note": "Its own record lists a doubt. Its largest rise ends at a product far above its lowest.", "r²SCAN+rVV10": 0.99, "CCSD(T) on a cluster": 1.24, "HSE06-D3(BJ)": 1.08, "rev-vdW-DF2": 1.0, "RPBE": 1.11, "ωB97M-V": 1.19}], "agreement": {"margin": 0.03, "all methods but CCSD(T) on a cluster and RPBE": {"on_each_member's_sign": {"agree": 2, "disagree": 0}, "on_each_pair's_order": {"agree": 1, "disagree": 0}}, "all methods": {"on_each_member's_sign": {"agree": 2, "disagree": 0}, "on_each_pair's_order": {"agree": 1, "disagree": 0}}, "HSE06-D3(BJ) against r²SCAN+rVV10": {"on_each_member's_sign": {"agree": 2, "disagree": 0}, "on_each_pair's_order": {"agree": 1, "disagree": 0}, "mean_difference": 0.09, "mean_absolute_difference_as_percent_of_the_mean_size": 8.5, "mean_absolute_difference_in_changes_between_members_as_percent_of_their_mean_size": 0.0}, "rev-vdW-DF2 against r²SCAN+rVV10": {"on_each_member's_sign": {"agree": 2, "disagree": 0}, "on_each_pair's_order": {"agree": 1, "disagree": 0}, "mean_difference": -0.01, "mean_absolute_difference_as_percent_of_the_mean_size": 1.9, "mean_absolute_difference_in_changes_between_members_as_percent_of_their_mean_size": 30.8}, "ωB97M-V against r²SCAN+rVV10": {"on_each_member's_sign": {"agree": 2, "disagree": 0}, "on_each_pair's_order": {"agree": 1, "disagree": 0}, "mean_difference": 0.215, "mean_absolute_difference_as_percent_of_the_mean_size": 20.4, "mean_absolute_difference_in_changes_between_members_as_percent_of_their_mean_size": 23.1}, "CCSD(T) on a cluster against r²SCAN+rVV10": {"on_each_member's_sign": {"agree": 2, "disagree": 0}, "on_each_pair's_order": {"agree": 1, "disagree": 0}, "mean_difference": 0.245, "mean_absolute_difference_as_percent_of_the_mean_size": 23.2, "mean_absolute_difference_in_changes_between_members_as_percent_of_their_mean_size": 7.7}, "RPBE against r²SCAN+rVV10": {"on_each_member's_sign": {"agree": 2, "disagree": 0}, "on_each_pair's_order": {"agree": 1, "disagree": 0}, "mean_difference": 0.105, "mean_absolute_difference_as_percent_of_the_mean_size": 10.0, "mean_absolute_difference_in_changes_between_members_as_percent_of_their_mean_size": 23.1}}}, {"quantity": "the largest rise on the whole way from the reactants to the products, any desorption included, in eV", "methods_and_checks": ["Plane-wave PAW DFT on slabs in the DFT code, with no zero-point terms. A learned potential proposed the structures, r²SCAN+rVV10 converged them, and any other method is a single point on those. This sort of step missed our check against measurements. Against 4 measured apparent activation energies, of silanes with silica's OH and of water with Al–CH₃, with zero-point terms added, r²SCAN+rVV10 was off by 0.27 eV on average (31% of their mean size), and too low in 2. On the same structures the error was 0.26 eV (30%) in HSE06-D3(BJ), 0.28 eV (33%) in rev-vdW-DF2, 0.48 eV (56%) in RPBE. Of 5 differences over 0.3 eV between those cases, r²SCAN+rVV10 had the right sign in 3, and was off by 0.45 eV (55%) on average. One reference was measured in supercritical CO₂, and one is our slope through two measured rates. No barrier of a metal precursor, or on a nitride, was checked. As a rough test of energies, one molecule's ligand exchanges in r²SCAN+rVV10 released this share of a whole cycle's measured heat, which includes the film's condensation: 72% for Al₂O₃. RPBE has no dispersion term, so can put a state that dispersion binds, as it does a large adsorbed molecule, far too high. The methods' agreement is therefore also counted without it. A value “on a cluster” is a hybrid's on the slab, corrected to the named method on a cluster that is cut from it, and so isn't independent of that hybrid's."], "members": [{"member": "none", "r²SCAN+rVV10": 1.12, "CCSD(T) on a cluster": 1.36, "HSE06-D3(BJ)": 1.21, "rev-vdW-DF2": 1.09, "RPBE": 1.21, "ωB97M-V": 1.35}, {"member": "one H₂O from the gas, which passes the proton on", "note": "Its own record lists a doubt. Its largest rise ends at a product far above its lowest.", "r²SCAN+rVV10": 1.75, "CCSD(T) on a cluster": 1.69, "HSE06-D3(BJ)": 1.71, "rev-vdW-DF2": 1.61, "RPBE": 1.21, "ωB97M-V": 1.7}], "agreement": {"margin": 0.03, "all methods but CCSD(T) on a cluster and RPBE": {"on_each_member's_sign": {"agree": 2, "disagree": 0}, "on_each_pair's_order": {"agree": 1, "disagree": 0}}, "all methods": {"on_each_member's_sign": {"agree": 2, "disagree": 0}, "on_each_pair's_order": {"agree": 0, "disagree": 0, "too_close_to_tell": 1}}, "HSE06-D3(BJ) against r²SCAN+rVV10": {"on_each_member's_sign": {"agree": 2, "disagree": 0}, "on_each_pair's_order": {"agree": 1, "disagree": 0}, "mean_difference": 0.025, "mean_absolute_difference_as_percent_of_the_mean_size": 4.5, "mean_absolute_difference_in_changes_between_members_as_percent_of_their_mean_size": 20.6}, "rev-vdW-DF2 against r²SCAN+rVV10": {"on_each_member's_sign": {"agree": 2, "disagree": 0}, "on_each_pair's_order": {"agree": 1, "disagree": 0}, "mean_difference": -0.085, "mean_absolute_difference_as_percent_of_the_mean_size": 5.9, "mean_absolute_difference_in_changes_between_members_as_percent_of_their_mean_size": 17.5}, "ωB97M-V against r²SCAN+rVV10": {"on_each_member's_sign": {"agree": 2, "disagree": 0}, "on_each_pair's_order": {"agree": 1, "disagree": 0}, "mean_difference": 0.09, "mean_absolute_difference_as_percent_of_the_mean_size": 9.8, "mean_absolute_difference_in_changes_between_members_as_percent_of_their_mean_size": 44.4}, "CCSD(T) on a cluster against r²SCAN+rVV10": {"on_each_member's_sign": {"agree": 2, "disagree": 0}, "on_each_pair's_order": {"agree": 1, "disagree": 0}, "mean_difference": 0.09, "mean_absolute_difference_as_percent_of_the_mean_size": 10.5, "mean_absolute_difference_in_changes_between_members_as_percent_of_their_mean_size": 47.6}, "RPBE against r²SCAN+rVV10": {"on_each_member's_sign": {"agree": 2, "disagree": 0}, "on_each_pair's_order": {"agree": 0, "disagree": 0, "too_close_to_tell": 1}, "mean_difference": -0.225, "mean_absolute_difference_as_percent_of_the_mean_size": 22.0, "mean_absolute_difference_in_changes_between_members_as_percent_of_their_mean_size": 100.0}}}, {"quantity": "the saddle's energy from the gas, in eV", "methods_and_checks": ["Plane-wave PAW DFT on slabs in the DFT code, with no zero-point terms. A learned potential proposed the structures, r²SCAN+rVV10 converged them, and any other method is a single point on those. This sort of step missed our check against measurements. Against 4 measured apparent activation energies, of silanes with silica's OH and of water with Al–CH₃, with zero-point terms added, r²SCAN+rVV10 was off by 0.27 eV on average (31% of their mean size), and too low in 2. On the same structures the error was 0.26 eV (30%) in HSE06-D3(BJ), 0.28 eV (33%) in rev-vdW-DF2, 0.48 eV (56%) in RPBE. Of 5 differences over 0.3 eV between those cases, r²SCAN+rVV10 had the right sign in 3, and was off by 0.45 eV (55%) on average. One reference was measured in supercritical CO₂, and one is our slope through two measured rates. No barrier of a metal precursor, or on a nitride, was checked. As a rough test of energies, one molecule's ligand exchanges in r²SCAN+rVV10 released this share of a whole cycle's measured heat, which includes the film's condensation: 72% for Al₂O₃. RPBE has no dispersion term, so can put a state that dispersion binds, as it does a large adsorbed molecule, far too high. The methods' agreement is therefore also counted without it. A value “on a cluster” is a hybrid's on the slab, corrected to the named method on a cluster that is cut from it, and so isn't independent of that hybrid's."], "members": [{"member": "none", "r²SCAN+rVV10": 0.0, "CCSD(T) on a cluster": 0.33, "HSE06-D3(BJ)": 0.11, "rev-vdW-DF2": 0.07, "RPBE": 0.4, "ωB97M-V": 0.31}, {"member": "one H₂O from the gas, which passes the proton on", "note": "Its own record lists a doubt. Its largest rise ends at a product far above its lowest.", "r²SCAN+rVV10": -0.77, "CCSD(T) on a cluster": -0.34, "HSE06-D3(BJ)": -0.62, "rev-vdW-DF2": -0.6, "RPBE": 0.0, "ωB97M-V": -0.44}], "agreement": {"margin": 0.03, "all methods but CCSD(T) on a cluster and RPBE": {"on_each_member's_sign": {"agree": 1, "disagree": 0, "too_close_to_tell": 1}, "on_each_pair's_order": {"agree": 1, "disagree": 0}}, "all methods": {"on_each_member's_sign": {"agree": 0, "disagree": 0, "too_close_to_tell": 2}, "on_each_pair's_order": {"agree": 1, "disagree": 0}}, "HSE06-D3(BJ) against r²SCAN+rVV10": {"on_each_member's_sign": {"agree": 1, "disagree": 0, "too_close_to_tell": 1}, "on_each_pair's_order": {"agree": 1, "disagree": 0}, "mean_difference": 0.13, "mean_absolute_difference_as_percent_of_the_mean_size": 33.8, "mean_absolute_difference_in_changes_between_members_as_percent_of_their_mean_size": 5.2}, "rev-vdW-DF2 against r²SCAN+rVV10": {"on_each_member's_sign": {"agree": 1, "disagree": 0, "too_close_to_tell": 1}, "on_each_pair's_order": {"agree": 1, "disagree": 0}, "mean_difference": 0.12, "mean_absolute_difference_as_percent_of_the_mean_size": 31.2, "mean_absolute_difference_in_changes_between_members_as_percent_of_their_mean_size": 13.0}, "ωB97M-V against r²SCAN+rVV10": {"on_each_member's_sign": {"agree": 1, "disagree": 0, "too_close_to_tell": 1}, "on_each_pair's_order": {"agree": 1, "disagree": 0}, "mean_difference": 0.32, "mean_absolute_difference_as_percent_of_the_mean_size": 83.1, "mean_absolute_difference_in_changes_between_members_as_percent_of_their_mean_size": 2.6}, "CCSD(T) on a cluster against r²SCAN+rVV10": {"on_each_member's_sign": {"agree": 1, "disagree": 0, "too_close_to_tell": 1}, "on_each_pair's_order": {"agree": 1, "disagree": 0}, "mean_difference": 0.38, "mean_absolute_difference_as_percent_of_the_mean_size": 98.7, "mean_absolute_difference_in_changes_between_members_as_percent_of_their_mean_size": 13.0}, "RPBE against r²SCAN+rVV10": {"on_each_member's_sign": {"agree": 0, "disagree": 0, "too_close_to_tell": 2}, "on_each_pair's_order": {"agree": 1, "disagree": 0}, "mean_difference": 0.585, "mean_absolute_difference_as_percent_of_the_mean_size": 151.9, "mean_absolute_difference_in_changes_between_members_as_percent_of_their_mean_size": 48.1}}}, {"quantity": "the adsorption energy, in eV", "methods_and_checks": ["Plane-wave PAW DFT on slabs in the DFT code, with no zero-point terms. A learned potential proposed the structures, r²SCAN+rVV10 converged them, and any other method is a single point on those. This sort of step missed our check against measurements. Against 4 measured apparent activation energies, of silanes with silica's OH and of water with Al–CH₃, with zero-point terms added, r²SCAN+rVV10 was off by 0.27 eV on average (31% of their mean size), and too low in 2. On the same structures the error was 0.26 eV (30%) in HSE06-D3(BJ), 0.28 eV (33%) in rev-vdW-DF2, 0.48 eV (56%) in RPBE. Of 5 differences over 0.3 eV between those cases, r²SCAN+rVV10 had the right sign in 3, and was off by 0.45 eV (55%) on average. One reference was measured in supercritical CO₂, and one is our slope through two measured rates. No barrier of a metal precursor, or on a nitride, was checked. As a rough test of energies, one molecule's ligand exchanges in r²SCAN+rVV10 released this share of a whole cycle's measured heat, which includes the film's condensation: 72% for Al₂O₃. RPBE has no dispersion term, so can put a state that dispersion binds, as it does a large adsorbed molecule, far too high. The methods' agreement is therefore also counted without it. A value “on a cluster” is a hybrid's on the slab, corrected to the named method on a cluster that is cut from it, and so isn't independent of that hybrid's."], "members": [{"member": "none", "note": "In its adsorbed state a bond of the surface's own has already changed.", "r²SCAN+rVV10": -1.13, "CCSD(T) on a cluster": -1.03, "HSE06-D3(BJ)": -1.1, "rev-vdW-DF2": -1.02, "RPBE": -0.81, "ωB97M-V": -1.04}, {"member": "one H₂O from the gas, which passes the proton on", "note": "Its own record lists a doubt. In its adsorbed state a bond of the surface's own has already changed. Its largest rise ends at a product far above its lowest.", "r²SCAN+rVV10": -1.76, "CCSD(T) on a cluster": -1.58, "HSE06-D3(BJ)": -1.69, "rev-vdW-DF2": -1.6, "RPBE": -1.11, "ωB97M-V": -1.63}], "agreement": {"margin": 0.03, "all methods but CCSD(T) on a cluster and RPBE": {"on_each_member's_sign": {"agree": 2, "disagree": 0}, "on_each_pair's_order": {"agree": 1, "disagree": 0}}, "all methods": {"on_each_member's_sign": {"agree": 2, "disagree": 0}, "on_each_pair's_order": {"agree": 1, "disagree": 0}}, "HSE06-D3(BJ) against r²SCAN+rVV10": {"on_each_member's_sign": {"agree": 2, "disagree": 0}, "on_each_pair's_order": {"agree": 1, "disagree": 0}, "mean_difference": 0.05, "mean_absolute_difference_as_percent_of_the_mean_size": 3.5, "mean_absolute_difference_in_changes_between_members_as_percent_of_their_mean_size": 6.3}, "rev-vdW-DF2 against r²SCAN+rVV10": {"on_each_member's_sign": {"agree": 2, "disagree": 0}, "on_each_pair's_order": {"agree": 1, "disagree": 0}, "mean_difference": 0.135, "mean_absolute_difference_as_percent_of_the_mean_size": 9.3, "mean_absolute_difference_in_changes_between_members_as_percent_of_their_mean_size": 7.9}, "ωB97M-V against r²SCAN+rVV10": {"on_each_member's_sign": {"agree": 2, "disagree": 0}, "on_each_pair's_order": {"agree": 1, "disagree": 0}, "mean_difference": 0.11, "mean_absolute_difference_as_percent_of_the_mean_size": 7.6, "mean_absolute_difference_in_changes_between_members_as_percent_of_their_mean_size": 6.3}, "CCSD(T) on a cluster against r²SCAN+rVV10": {"on_each_member's_sign": {"agree": 2, "disagree": 0}, "on_each_pair's_order": {"agree": 1, "disagree": 0}, "mean_difference": 0.14, "mean_absolute_difference_as_percent_of_the_mean_size": 9.7, "mean_absolute_difference_in_changes_between_members_as_percent_of_their_mean_size": 12.7}, "RPBE against r²SCAN+rVV10": {"on_each_member's_sign": {"agree": 2, "disagree": 0}, "on_each_pair's_order": {"agree": 1, "disagree": 0}, "mean_difference": 0.485, "mean_absolute_difference_as_percent_of_the_mean_size": 33.6, "mean_absolute_difference_in_changes_between_members_as_percent_of_their_mean_size": 52.4}}}, {"quantity": "the reaction energy, in eV", "methods_and_checks": ["Plane-wave PAW DFT on slabs in the DFT code, with no zero-point terms. A learned potential proposed the structures, r²SCAN+rVV10 converged them, and any other method is a single point on those. This sort of step missed our check against measurements. Against 4 measured apparent activation energies, of silanes with silica's OH and of water with Al–CH₃, with zero-point terms added, r²SCAN+rVV10 was off by 0.27 eV on average (31% of their mean size), and too low in 2. On the same structures the error was 0.26 eV (30%) in HSE06-D3(BJ), 0.28 eV (33%) in rev-vdW-DF2, 0.48 eV (56%) in RPBE. Of 5 differences over 0.3 eV between those cases, r²SCAN+rVV10 had the right sign in 3, and was off by 0.45 eV (55%) on average. One reference was measured in supercritical CO₂, and one is our slope through two measured rates. No barrier of a metal precursor, or on a nitride, was checked. As a rough test of energies, one molecule's ligand exchanges in r²SCAN+rVV10 released this share of a whole cycle's measured heat, which includes the film's condensation: 72% for Al₂O₃. RPBE has no dispersion term, so can put a state that dispersion binds, as it does a large adsorbed molecule, far too high. The methods' agreement is therefore also counted without it. A value “on a cluster” is a hybrid's on the slab, corrected to the named method on a cluster that is cut from it, and so isn't independent of that hybrid's."], "members": [{"member": "none", "r²SCAN+rVV10": -1.67, "HSE06-D3(BJ)": -1.55, "rev-vdW-DF2": -1.57, "RPBE": -1.55, "ωB97M-V": -1.6}, {"member": "one H₂O from the gas, which passes the proton on", "note": "Its own record lists a doubt. Its largest rise ends at a product far above its lowest.", "r²SCAN+rVV10": -1.62, "HSE06-D3(BJ)": -1.51, "rev-vdW-DF2": -1.5, "RPBE": -1.5, "ωB97M-V": -1.55}], "agreement": {"margin": 0.03, "all methods but RPBE": {"on_each_member's_sign": {"agree": 2, "disagree": 0}, "on_each_pair's_order": {"agree": 1, "disagree": 0}}, "all methods": {"on_each_member's_sign": {"agree": 2, "disagree": 0}, "on_each_pair's_order": {"agree": 1, "disagree": 0}}, "HSE06-D3(BJ) against r²SCAN+rVV10": {"on_each_member's_sign": {"agree": 2, "disagree": 0}, "on_each_pair's_order": {"agree": 1, "disagree": 0}, "mean_difference": 0.115, "mean_absolute_difference_as_percent_of_the_mean_size": 7.0, "mean_absolute_difference_in_changes_between_members_as_percent_of_their_mean_size": 20.0}, "rev-vdW-DF2 against r²SCAN+rVV10": {"on_each_member's_sign": {"agree": 2, "disagree": 0}, "on_each_pair's_order": {"agree": 1, "disagree": 0}, "mean_difference": 0.11, "mean_absolute_difference_as_percent_of_the_mean_size": 6.7, "mean_absolute_difference_in_changes_between_members_as_percent_of_their_mean_size": 40.0}, "ωB97M-V against r²SCAN+rVV10": {"on_each_member's_sign": {"agree": 2, "disagree": 0}, "on_each_pair's_order": {"agree": 1, "disagree": 0}, "mean_difference": 0.07, "mean_absolute_difference_as_percent_of_the_mean_size": 4.3, "mean_absolute_difference_in_changes_between_members_as_percent_of_their_mean_size": 0.0}, "RPBE against r²SCAN+rVV10": {"on_each_member's_sign": {"agree": 2, "disagree": 0}, "on_each_pair's_order": {"agree": 1, "disagree": 0}, "mean_difference": 0.12, "mean_absolute_difference_as_percent_of_the_mean_size": 7.3, "mean_absolute_difference_in_changes_between_members_as_percent_of_their_mean_size": 0.0}}}]}